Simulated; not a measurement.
{"formula": "BaBiF6", "space_group": "P4_2/mcm", "property": "dielectric response", "method": {"name": "PBEsol perturbation theory, at 0 K", "program": "dft", "known_error": "In our tests of PBEsol on magnetic insulators, nearly all with a U, the electronic permittivity was typically 17% above the measured one (17 crystals, whose mean errors ran from 5 to 40%), and the static one typically 15% off, mostly too high, and at worst by about 43% (19, many measured at room temperature)."}, "notes": ["The values leave out spin–orbit coupling.", "The remaining notes are on the crystal's structure and ground state.", "r²SCAN can choose the wrong magnetic order, or give one to a crystal that really has none."], "caution": "The crystal's structure or ground state is in some doubt; see the notes after the results.", "values": {"static_permittivity": null, "electronic_permittivity": null, "ionic_permittivity": null, "refractive_index": null, "principal_refractive_indices": null, "birefringence": null, "reflectance_below_the_gap": null, "electronic_polarisability_Å3_per_formula_unit": null, "static_permittivity_tensor": null, "electronic_permittivity_tensor": null, "born_charges_e": null, "infrared_active_frequencies_cm-1": null, "permittivity_that_each_adds": null, "other_optical_frequencies_cm-1": null, "highest_polar_longitudinal_frequency_cm-1": null}, "structure": {"cell": {"a": 5.584, "c": 9.257}, "sites": [["Ba", "2b", 0, 0, 0.25], ["Bi", "2c", 0.5, 0.5, 0], ["F", "4i", 0.2241, 0.2241, 0], ["F", "8o", 0.3021, 0.3021, 0.3449]], "relaxed_in": "r²SCAN", "starting_structure": "a calculated one from the Open Quantum Materials Database"}, "ground_state": {"method": "r²SCAN", "program": "dft", "energy_above_hull_meV_per_atom": 105, "magnetic_order": "ferromagnetic", "kind_of_order_is_decided_in_this_method": false}, "notes_on_the_results": {"notes": ["No permittivity is given. In r²SCAN the gap is under 0.3 eV, so the crystal was relaxed again in PBEsol. These results are for that crystal, and the structure that is given is the one from which it began. The new cell is 0.9% smaller. In PBEsol the crystal has no gap, so it screens a steady field completely.", "The remaining notes are on the crystal's structure and ground state.", "Learned potentials relaxed some other structures of this formula and put them higher, and DFT didn't calculate them, so one may still be lower.", "The magnetic order is undecided, since a rougher run with opposed spins, which are slight within the atomic spheres, ended near or below parallel spins and wasn't followed up.", "In r²SCAN, a gap as narrow as this crystal's is often half the real one, or less.", "By the formula's charges, its Bi has a partly filled s shell, so in the real crystal those ions may split into two valences, and have no moments. In our tests the lowest forms of BaBiO₃, SrBiO₃ and BiO₂ had two Bi sites and no moments."]}, "run_times": {"this_property": ["PBEsol single point, 2 runs (16 atoms, spin-polarised): 15 s (36 k-points) and 43 s (300 k-points) on 4 vCPUs (Intel Xeon).", "PBEsol relaxation (16 atoms, 128 k-points, spin-polarised, 5 steps): 8 s on 16 vCPUs (AMD EPYC).", "PBEsol single point with band energies, 2 runs (16 atoms, 300 k-points, spin-polarised): 10 s (bands at 4 k-points) and 14 s (bands at 97 k-points) on 16 vCPUs.", "Together these used 12 vCPU-minutes."]}}